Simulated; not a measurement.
{"formula": "Ca2FeH6", "space_group": "Fm-3m", "property": "spin–orbit splittings at the band edges", "method": {"name": "r²SCAN with spin–orbit coupling", "program": "dft", "known_error": "In our tests on 11 semiconductors with no atom heavier than tellurium, r²SCAN's split-off energies were typically 5% under the measured ones (in Carrier and Wei, arXiv:cond-mat/0403409), while its gaps are usually too narrow, and its spin splittings have had only one test against measurement (Sakano et al., arXiv:1205.3005)."}, "notes": ["The bands, and so the gap, were made self-consistent with spin–orbit coupling, with no atom moved.", "The crystal has an inversion, which with time reversal keeps every level twofold, so no band's spins are split.", "The remaining notes are on the crystal's structure and ground state.", "The gap in r²SCAN is typically 20 to 30% too narrow, by our tests."], "values": {"r²SCAN_gap_without_the_coupling_eV": 2.05, "r²SCAN_gap_with_the_coupling_eV": 2.03, "valence_top_at": "X", "conduction_bottom_at": "X", "valence_spin_splitting_meV": 0, "valence_spin_splitting_coefficient_α_eV_Å": 0, "conduction_spin_splitting_meV": 0, "conduction_spin_splitting_coefficient_α_eV_Å": 0}, "structure": {"cell": {"a": 6.981}, "sites": [["Ca", "8c", 0.25, 0.25, 0.25], ["Fe", "4a", 0, 0, 0], ["H", "24e", 0.2283, 0, 0]], "relaxed_in": "r²SCAN", "starting_structure": "a calculated one from the Materials Project"}, "ground_state": {"method": "r²SCAN", "program": "dft", "energy_above_hull_meV_per_atom": 0, "magnetic_order": "none"}, "notes_on_the_results": {"notes": ["Without the coupling, the valence edge at W has three levels within 149 meV. With it, the second pair of levels there lies 145 meV lower than the first, and the third 181 meV lower. The closest fit to one threefold level has a split-off energy of 69 meV, with the reverse of the coupling's sign in p orbitals. That doesn't count as a value, since unrelated levels can fit an energy so far under their spread by chance.", "Without the coupling, the conduction edge isn't a threefold level that lies clear of the other bands, so it gets no split-off energy."]}, "run_times": {"this_property": ["r²SCAN+SOC single point with band energies (9 atoms, 5×5×5 k-mesh, with a search for the band edges over many further k-points): 5 s on 16 vCPUs (AMD EPYC)."]}}